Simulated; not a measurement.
{"formula": "Mg2MnNbN4", "space_group": "P2/m", "property": "relaxed structure and formation energy", "method": {"name": "r²SCAN", "program": "dft", "known_error": "On magnetic metals in our tests, it missed measured formation enthalpies by 0.08 eV per atom and volumes by 2% on average. Its competing phases and elements may have used any of our builds. Put on one zero, their energies agreed within 0.13 meV per atom in nine of ten, but about one magnetic run in fifty ended in another state."}, "notes": ["A learned potential took the relaxation's first steps, and DFT finished it. No distortion of lower symmetry was looked for, except any that an order of spins or orbitals brings, so the crystal may be unstable against one.", "The hull is built from a list of measured and predicted phases of these elements, in the same method. Most of those were relaxed by a learned potential and then loosely by DFT, which in a few left the potential's cell as it was.", "In our tests the cohesive energies of 22 transition metals missed by 0.4 eV per atom on average, and a compound carries its elements' errors in proportion.", "The states at the Fermi level are averaged over about 0.1 eV.", "A label such as Mg1 counts that element's sites, in the structure's order.", "Our list of phases has no other structure of this formula, so none was compared.", "r²SCAN can give a metal moments that are too large, or that the real one lacks, and can choose the wrong order."], "caution": "Some of these results are doubtful; see the notes after them.", "structure": {"cell": {"a": 5.2, "b": 3.087, "c": 5.283, "beta": 107.89}, "sites": [["Mg", "1a", 0, 0, 0], ["Mg", "1e", 0.5, 0.5, 0], ["Mn", "1f", 0, 0.5, 0.5], ["Nb", "1g", 0.5, 0, 0.5], ["N", "2m", 0.2506, 0, 0.7383], ["N", "2n", 0.2495, 0.5, 0.2703]], "relaxed_in": "r²SCAN", "before_relaxation": {"source": "a calculated one from the Alexandria database", "space_group": "P2/m", "cell": {"a": 5.147, "b": 3.039, "c": 5.396, "beta": 108.95}, "sites": [["Mg", "1a", 0, 0, 0], ["Mg", "1e", 0.5, 0.5, 0], ["Mn", "1f", 0, 0.5, 0.5], ["Nb", "1g", 0.5, 0, 0.5], ["N", "2m", 0.2353, 0, 0.7326], ["N", "2n", 0.2481, 0.5, 0.2601]]}}, "values": {"formation_energy_eV_per_atom": -1.014, "energy_above_hull_meV_per_atom": 69, "cohesive_energy_eV_per_atom": 5.04, "band_gap_eV": 0.0, "states_at_fermi_level_per_eV_per_atom": 0.19, "unenhanced_sommerfeld_coefficient_mJ_per_K2_per_mol_of_atoms": 0.45, "density_g_per_cm3": 5.2, "volume_Å3_per_atom": 10.09, "magnetic_order": "ferromagnetic", "kind_of_order_is_decided_in_this_method": false, "net_moment_μB_per_formula_unit": 3.69, "dimensions_of_bonding": 3, "is_polar": false, "nearest_neighbours_Å": {"Mn–N": 2.03, "Nb–N": 2.07, "Mg–N": 2.17}, "neighbours": {"Mg1": "6 N (2 at 2.17 and 4 at 2.23 Å) [MgN₆ octahedron, angles 86 to 94°]", "Mg2": "6 N at 2.21 Å [MgN₆ octahedron, angles 87 to 93°]", "Mn": "6 N (2 at 2.03 and 4 at 2.16 Å) and 4 Nb at 3.02 Å [MnN₆ octahedron]", "Nb": "6 N (2 at 2.07 and 4 at 2.14 Å), 4 Mn at 3.02 Å, 6 Mg (4 at 3.06 and 2 at 3.09 Å) and 2 Nb at 3.09 Å [NbN₆ octahedron]", "N1": "1 Nb at 2.07 Å, 2 Mn at 2.16 Å and 3 Mg (1 at 2.17 and 2 at 2.21 Å)", "N2": "1 Mn at 2.03 Å, 2 Nb at 2.14 Å and 3 Mg (1 at 2.21 and 2 at 2.23 Å)"}, "shortest_distances_of_other_pairs_Å": {"Mg–Mg": 3.02, "Mg–Mn": 3.06, "Mn–Mn": 3.09}, "lowest_mixture_of_other_formulas": [{"formula": "MgMnN2", "space_group": "R-3m", "share_of_atoms": 0.5, "formation_energy_eV_per_atom": -0.854, "structure_is_from": "the Materials Project"}, {"formula": "MgNb2N3", "space_group": "P6_3/mcm", "share_of_atoms": 0.25, "formation_energy_eV_per_atom": -1.381, "structure_is_from": "our own calculations"}, {"formula": "Mg2NbN3", "space_group": "C2/c", "share_of_atoms": 0.25, "formation_energy_eV_per_atom": -1.241, "structure_is_from": "the Materials Project"}], "energy_above_that_mixture_meV_per_atom": 69}, "notes_on_the_results": {"notes": ["Through its 6 N, Mg1 shares edges with 6 Mg, 4 Mn and 2 Nb, and corners with 6 Nb. Through its 6 N, Mg2 shares edges with 6 Mg, 2 Mn and 4 Nb, and corners with 6 Mn. Through its 6 N, Mn shares edges with 6 Mg, 2 Mn and 4 Nb, and corners with 6 Mg. Through its 6 N, Nb shares edges with 6 Mg, 4 Mn and 2 Nb, and corners with 6 Mg.", "The formation energy is relative to hcp Mg, antiferromagnetic δ-Mn (lower in r²SCAN than its usual form), bcc Nb and N₂ molecules.", "The magnetic order is undecided, since the lowest states are too close to rank with confidence.", "Its electrons could fill whole bands, but these overlap the next by at least 1.16 eV.", "Without a U, r²SCAN may turn an insulating nitride with moments into a metal: in our tests HSE06 opened a gap of over 0.3 eV in 12 of 40 such metals."]}, "run_times": {"relaxation_and_ground_state": ["The learned potential PET-OMat, first guess at the structure, which DFT may not use (8 atoms): 10 s on 4 vCPUs (Intel Xeon).", "r²SCAN single point (8 atoms, 120 k-points, spin-polarised): 10 s on 4 vCPUs (AMD EPYC).", "r²SCAN single point, 19 runs (spin-polarised): from 7 s (8 atoms, 600 k-points, light settings) to 51 s (32 atoms, 256 k-points) on 16 vCPUs (AMD EPYC), summing to 5.2 min.", "r²SCAN relaxation, 5 runs (spin-polarised): from 15 s (16 atoms, 216 k-points, 6 steps) to 69 s (32 atoms, 120 k-points, 6 steps) on 16 vCPUs (AMD EPYC), summing to 2.8 min.", "r²SCAN single point with band energies (8 atoms, 1,024 k-points, bands at 744 k-points, spin-polarised): 21 s on 16 vCPUs (AMD EPYC).", "Together these used 2.3 vCPU-hours."]}}